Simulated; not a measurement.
{"formula": "IrAg2Zn5", "space_group": "I4/mmm", "property": "Bader charges", "method": {"name": "r²SCAN, with Bader's analysis of the density", "program": "our DFT code", "known_error": "In our tests on over 100 crystals, our DFT code's and VASP's mean charges of an element differed by 0.01 e in the median, and by about 0.3 e at most, in perchlorates, where our DFT code's match a calculation with all the electrons."}, "notes": ["A Bader charge is not an oxidation state: in a salt it's usually smaller, and in an alloy it also counts how the atoms share the space.", "Our own script averages the atoms' charges, and gives any maximum of the density on a bond between two like atoms of a non-metal or metalloid to those atoms.", "Electrons between the atoms, as in an electride, count as an atom's unless the density has a maximum there.", "The values leave out spin–orbit coupling."], "structure": {"cell": {"a": 3.968, "c": 14.799}, "sites": [["Ir", "2a", 0, 0, 0], ["Ag", "4e", 0, 0, 0.245], ["Zn", "2b", 0, 0, 0.5], ["Zn", "8g", 0, 0.5, 0.1175]], "relaxed_in": "r²SCAN", "starting_structure": "a calculated one from the Alexandria database"}, "values": {"mean_charges_e": {"Ir": -1.09, "Ag": -0.23, "Zn": 0.31}, "mean_basin_volumes_Å3": {"Ir": 20.2, "Ag": 17.3, "Zn": 12.4}}, "ground_state": {"method": "r²SCAN", "program": "our DFT code", "energy_above_hull_meV_per_atom": 33, "magnetic_order": "none"}, "run_times": {"this_property": ["Our DFT code, r²SCAN single point with Bader charges (8 atoms, 800 k-points): 35 s on 4 vCPUs (Intel Xeon)."]}}